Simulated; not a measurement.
{"formula": "Cs4AuI2Br", "space_group": "P2/m", "property": "band gap", "method": {"name": "HSE06, without phonons or spin–orbit coupling, but for the values that name the coupling", "program": "dft", "known_error": "In our tests on 150 semiconductors to which it gave 1 to 4 eV, HSE06 missed the measured gap by 0.3 eV on average, and was up to about 1 eV too narrow in ionic ones."}, "notes": ["The change that spin–orbit coupling makes to the gap is from HSE06 made self-consistent with it.", "In our tests on 16 gaps under 4 eV, HSE06 with the coupling was 0.2 eV narrower than measured on average, and it can be 1 eV narrower in an ionic crystal.", "Coordinates of k are in the reciprocal axes of the conventional cell."], "values": {"band_gap_eV": 3.97, "gap_type": "indirect", "valence_top_at": "zone-boundary point k = (0.5, 0.5, 0)", "conduction_bottom_at": "zone-boundary point k = (0.5, 0, 0)", "least_direct_gap_eV": 4.03, "least_direct_gap_at": "zone-boundary point k = (0.5, 0.5, 0)", "band_gap_with_spin_orbit_eV": 3.92, "least_direct_gap_with_spin_orbit_eV": 3.96}, "structure": {"cell": {"a": 9.104, "b": 5.25, "c": 9.084, "beta": 109.45}, "sites": [["Cs", "2m", 0.2557, 0, 0.7687], ["Cs", "2n", 0.2436, 0.5, 0.2314], ["Au", "1a", 0, 0, 0], ["I", "1f", 0, 0.5, 0.5], ["I", "1g", 0.5, 0, 0.5], ["Br", "1e", 0.5, 0.5, 0]], "relaxed_in": "r²SCAN+rVV10", "starting_structure": "a calculated one from the Alexandria database"}, "ground_state": {"method": "r²SCAN+rVV10", "program": "dft", "energy_above_hull_meV_per_atom": 63, "band_gap_eV": 3.67, "band_gap_with_spin_orbit_eV": 3.58, "magnetic_order": "none"}, "run_times": {"this_property": ["HSE06 single point with band energies, 2 runs (8 atoms, 12 k-points): 11 s (bands at 3 k-points) and 12 s (bands at 6 k-points) on 16 vCPUs (AMD EPYC).", "HSE06+SOC single point with band energies (8 atoms, 12 k-points, bands at 3 k-points): 91 s on 16 vCPUs (Intel Xeon).", "Together these used 30 vCPU-minutes."]}}